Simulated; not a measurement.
{"formula": "LaTiO3", "space_group": "Pnma", "property": "barrier to an ion's migration", "of": {"ion": "La", "charge": 3, "mechanism": "vacancy", "path": "the easiest"}, "method": {"name": "r²SCAN+U (U = 1.4 eV on Ti) in a supercell, on paths from nudged elastic bands in the learned potential PET-OMat", "program": "The DFT code, with UPET 0.3.1 and ASE 3.30 for the paths"}, "notes": ["The barrier is the least energy, above the lowest form of one isolated vacancy, at which the hops that were found join into an endless path. The energy to make the vacancy, its binding to other defects, and zero-point motion are left out.", "The supercell has 80 atoms and repeats every 11.2 Å, with the crystal's lattice held. The vacancy is made by removing La³⁺, against a uniform background charge, so no polaron goes with it. A real vacancy may take a lower charge than that.", "The potential's own values and the size corrections come from structures that the learned potential PET-OMat relaxed and DFT didn't. The potential was trained on PBE, and has no notion of charge.", "Each energy has its own size correction, for the strain between the defect and its periodic copies, which the potential finds in a cell of 320 atoms. By a sum over point charges, the charge's interaction with its copies makes the barrier too high by about 1.9 eV divided by the static permittivity, which wasn't calculated.", "PET-OMat takes no spins as input, and learned mostly from parallel ones.", "Fixed settings of the search for hops, unless a run says otherwise: BFGS relaxes the defect's forms to 0.015 eV/Å or for 150 steps, whichever comes first. A band starts with 5 to 9 images between its ends, and has springs of 1 eV/Å² and the improved tangent. FIRE moves it to 0.3 eV/Å or for 25 steps, and then, with its top image climbing and looser limits for the others, to 0.04 eV/Å or for 80 steps. A band that passes a resting place is split there. A top image that hasn't settled is then moved on its own, by BFGS. A hop is given up if its ends relax to other places, if over 0.12 eV/Å is left on its top image, or if an atom jumps over 2.2 Å between images. In a larger cell BFGS relaxes each form and saddle to 0.01 eV/Å or for 110 steps, with a saddle kept from moving along its band. Any band still running 120 minutes into the search is stopped, and so is any relaxation at 180 minutes.", "Fixed settings of DFT's correction of a hop: it takes up to 10 quasi-Newton steps, which start from the potential's force constants and move no atom over 0.2 Å. They end once the next is predicted to change the energy by under 0.02 eV, or 0.06 after the last that is allowed, and that change is added. A saddle whose first forces reach 0.15 eV/Å (rms) is also tested by a step off it, if any step is left.", "The remaining notes are on the crystal's structure and ground state.", "r²SCAN+U can choose the wrong magnetic order, or give one to a crystal that really has none.", "A U can give moments to a compound with one d electron that really has none, as it does the metal SrVO₃, and VO₂, whose ions really pair."], "caution": "Some of these results are doubtful; see the notes after them.", "values": {"barrier_eV": 2.63, "path_crosses_the_crystal": "along a", "hops_calculated_in_DFT": [{"between": "two La sites", "length_Å": 4.04, "direction": "along ⟨101⟩", "saddle_above_the_lowest_form_eV": 2.63}, {"between": "two La sites", "length_Å": 4.02, "saddle_above_the_lowest_form_eV": 2.81}, {"between": "two La sites", "length_Å": 3.92, "direction": "along ⟨101⟩", "saddle_above_the_lowest_form_eV": 3.0}], "neighbours_of_the_moving_ion": {"at_the_limiting_saddle": "4 O at 2.26 to 2.41 Å and 4 Ti at 2.97 Å", "nearest_other_atom_there": "O at 3.18 Å", "nearest_O_there_had_they_not_moved": "1.67 to 2.34 Å", "nearest_O_when_it_is_on_its_lattice_site": "8 at 2.40 to 2.76 Å"}, "size_correction_in_the_barrier_eV": -0.2, "by_the_learned_potential_alone": {"barrier_eV": 2.44, "energies_along_the_limiting_hop_without_size_correction_eV": [0.0, 0.19, 0.55, 1.23, 2.12, 2.63, 1.72, 0.44, 0.01], "limiting_hop_bows_by_Å": 0.2}}, "structure": {"cell": {"a": 5.637, "b": 7.963, "c": 5.621}, "sites": [["La", "4c", 0.0517, 0.25, 0.4922], ["Ti", "4a", 0, 0, 0], ["O", "4c", 0.4907, 0.25, 0.585], ["O", "8d", 0.1999, 0.5424, 0.7093]], "relaxed_in": "r²SCAN+U (U = 1.4 eV on Ti)", "starting_structure": "a measured one from the Crystallography Open Database"}, "ground_state": {"method": "r²SCAN+U", "program": "dft", "energy_above_hull_meV_per_atom": 0, "magnetic_order": "antiferromagnetic"}, "notes_on_the_results": {"notes": ["The supercell's net moment is 0.0 μB with the vacancy at rest, and 0.0 at the saddle. Each was started from one pattern of spins, and other states of the spins or orbitals, which weren't searched, could shift the barrier.", "On the potential's vacancy and saddle, r²SCAN+U found forces of 0.38 eV/Å (rms). Relaxing them in r²SCAN+U moved atoms by up to 0.12 Å. That took 2 steps for the vacancy and 3 steps for the saddle.", "Joining hops into one network in all three directions takes 2.81 eV, by a calculation that rests partly on structures which only the potential relaxed.", "In the supercell the potential has 2.63 eV for the saddle that limits its own easiest path, and on the same structures, with no atom moved, a second potential, MACE-MPA-0, has 2.99 eV.", "The search follows a limited number of forms and hops, and can miss a lower path. Of 6 candidate hops, 3 were followed to a saddle.", "The remaining notes are on the crystal's structure and ground state.", "The lowest calculated mixture of competing phases rests on the fitted energy of Ti, with which that metal's compounds are usually off by 0.1 eV for each of its atoms, and seldom by over 0.3. Alloys and other metal-rich compounds of Ti are left out in r²SCAN+U, and one of them might lower the mixture."]}, "run_times": {"this_property": ["The learned potential PET-OMat, relaxations and nudged elastic bands for a vacancy's hops (79 atoms, at least 3 paths, minima and saddles relaxed again with 319 atoms): 2.6 min on 16 vCPUs (AMD EPYC).", "The learned potential PET-OMat, finite-difference Hessian to precondition DFT's steps, 4 runs (79 atoms): 45 to 53 s each on 4 vCPUs, summing to 3.2 min.", "r²SCAN+U single point, 19 runs (79 atoms, 1 k-point, spin-polarised, charged cell): 90 s to 3.0 min each on 4 vCPUs (AMD EPYC), summing to 36 min.", "Together these used 3.3 vCPU-hours."]}}